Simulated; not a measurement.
{"series": "recombinative desorption, as the site's atoms change (reaction: F* + H* → HF(g); crystal: Si; face: (001)-2×1; cover of the other sites: H; site: facing atoms of two dimer rows)", "what_changes": "the site's atoms", "about": "These values are gathered from the members' own records, and the series may have further members that aren't given here. A pair of members is compared in the methods that have both. The methods disagree on it if two put it in opposite orders, each by more than any stated margin, and it's otherwise too close to tell if one is within that margin. Signs are counted likewise. A percentage is null where the mean size is within the margin. Agreement between methods doesn't show that they're right.", "quantities": [{"quantity": "the barrier from the lowest earlier minimum on the surface to the saddle, in eV", "methods_and_checks": ["Plane-wave PAW DFT on slabs in VASP 6.6.1, with no zero-point terms. A learned potential proposed the structures, r²SCAN+rVV10 converged them, and any other method is a single point on those. This sort of step missed our check against measurements. Against 6 measured barriers to the desorption of H₂ from Si, Ge and diamond, and of HCl and HBr from Ge, with zero-point terms added and the lowest of our mechanisms for each, r²SCAN+rVV10 was off by 0.33 eV on average (15% of their mean size), and too high in 4. On the same structures the error was 0.34 eV (15%) in HSE06-D3(BJ), 0.43 eV (19%) in rev-vdW-DF2, 0.49 eV (21%) in RPBE. Of 8 differences over 0.3 eV between those cases, r²SCAN+rVV10 had the right sign in 8, and was off by 0.63 eV (39%) on average. Most of the references rest on desorption peaks with an assumed prefactor, and are uncertain by about 15%. The largest misses, on diamond, are each for one mechanism. These checks, and any counts of repeated searches, are from calculations in our DFT code, another code. On our DFT code's structures for 81 cases, VASP's barriers and energies differed from that code's by a mean 0.016 eV in r²SCAN+rVV10 (1.4% of their mean size), by 0.009 eV or less in HSE06-D3(BJ) and RPBE (under 1%), and by 0.031 eV in rev-vdW-DF2 (3%). In the 38 quickest of 64 cases that were repeated whole, r²SCAN+rVV10's values differed by a median 0.013 eV (1%). But three of those searches ended with another path or site, and had values up to fourfold, or 1.5 eV, apart. RPBE has no dispersion term, so can put a state that dispersion binds, as it does a large adsorbed molecule, far too high. The methods' agreement is therefore also counted without it. A value “on a cluster” is a hybrid's on the slab, corrected to the named method on a cluster that is cut from it, and so isn't independent of that hybrid's."], "members": [{"member": "at facing atoms of two dimer rows (Ge–F and Ge–H)", "note": "Its own record lists a doubt.", "r²SCAN+rVV10": 2.09, "HSE06-D3(BJ)": 2.17, "rev-vdW-DF2": 1.8, "RPBE": 1.9, "ωB97M-V on a cluster": 2.36}, {"member": "at facing atoms of two dimer rows (Si–F and Ge–H)", "note": "Its own record lists a doubt.", "r²SCAN+rVV10": 2.97, "HSE06-D3(BJ)": 2.98, "rev-vdW-DF2": 2.61, "RPBE": 2.71, "ωB97M-V on a cluster": 3.16}, {"member": "at facing atoms of two dimer rows (Si–F and Si–H)", "r²SCAN+rVV10": 3.34, "HSE06-D3(BJ)": 3.28, "rev-vdW-DF2": 2.97, "RPBE": 3.05, "ωB97M-V on a cluster": 3.54}], "agreement": {"margin": 0.03, "all methods but RPBE and ωB97M-V on a cluster": {"on_each_member's_sign": {"agree": 3, "disagree": 0}, "on_each_pair's_order": {"agree": 3, "disagree": 0}}, "all methods": {"on_each_member's_sign": {"agree": 3, "disagree": 0}, "on_each_pair's_order": {"agree": 3, "disagree": 0}}, "HSE06-D3(BJ) against r²SCAN+rVV10": {"on_each_member's_sign": {"agree": 3, "disagree": 0}, "on_each_pair's_order": {"agree": 3, "disagree": 0}, "mean_difference": 0.01, "mean_absolute_difference_as_percent_of_the_mean_size": 1.8, "mean_absolute_difference_in_changes_between_members_as_percent_of_their_mean_size": 11.2}, "rev-vdW-DF2 against r²SCAN+rVV10": {"on_each_member's_sign": {"agree": 3, "disagree": 0}, "on_each_pair's_order": {"agree": 3, "disagree": 0}, "mean_difference": -0.34, "mean_absolute_difference_as_percent_of_the_mean_size": 12.1, "mean_absolute_difference_in_changes_between_members_as_percent_of_their_mean_size": 6.4}, "RPBE against r²SCAN+rVV10": {"on_each_member's_sign": {"agree": 3, "disagree": 0}, "on_each_pair's_order": {"agree": 3, "disagree": 0}, "mean_difference": -0.247, "mean_absolute_difference_as_percent_of_the_mean_size": 8.8, "mean_absolute_difference_in_changes_between_members_as_percent_of_their_mean_size": 8.0}, "ωB97M-V on a cluster against r²SCAN+rVV10": {"on_each_member's_sign": {"agree": 3, "disagree": 0}, "on_each_pair's_order": {"agree": 3, "disagree": 0}, "mean_difference": 0.22, "mean_absolute_difference_as_percent_of_the_mean_size": 7.9, "mean_absolute_difference_in_changes_between_members_as_percent_of_their_mean_size": 6.4}}}, {"quantity": "the largest rise on the whole way from the reactants to the products, any desorption included, in eV", "methods_and_checks": ["Plane-wave PAW DFT on slabs in VASP 6.6.1, with no zero-point terms. A learned potential proposed the structures, r²SCAN+rVV10 converged them, and any other method is a single point on those. This sort of step missed our check against measurements. Against 6 measured barriers to the desorption of H₂ from Si, Ge and diamond, and of HCl and HBr from Ge, with zero-point terms added and the lowest of our mechanisms for each, r²SCAN+rVV10 was off by 0.33 eV on average (15% of their mean size), and too high in 4. On the same structures the error was 0.34 eV (15%) in HSE06-D3(BJ), 0.43 eV (19%) in rev-vdW-DF2, 0.49 eV (21%) in RPBE. Of 8 differences over 0.3 eV between those cases, r²SCAN+rVV10 had the right sign in 8, and was off by 0.63 eV (39%) on average. Most of the references rest on desorption peaks with an assumed prefactor, and are uncertain by about 15%. The largest misses, on diamond, are each for one mechanism. These checks, and any counts of repeated searches, are from calculations in our DFT code, another code. On our DFT code's structures for 81 cases, VASP's barriers and energies differed from that code's by a mean 0.016 eV in r²SCAN+rVV10 (1.4% of their mean size), by 0.009 eV or less in HSE06-D3(BJ) and RPBE (under 1%), and by 0.031 eV in rev-vdW-DF2 (3%). In the 38 quickest of 64 cases that were repeated whole, r²SCAN+rVV10's values differed by a median 0.013 eV (1%). But three of those searches ended with another path or site, and had values up to fourfold, or 1.5 eV, apart. RPBE has no dispersion term, so can put a state that dispersion binds, as it does a large adsorbed molecule, far too high. The methods' agreement is therefore also counted without it. A value “on a cluster” is a hybrid's on the slab, corrected to the named method on a cluster that is cut from it, and so isn't independent of that hybrid's."], "members": [{"member": "at facing atoms of two dimer rows (Ge–F and Ge–H)", "note": "Its own record lists a doubt.", "r²SCAN+rVV10": 2.1, "HSE06-D3(BJ)": 2.17, "rev-vdW-DF2": 2.02, "RPBE": 1.9, "ωB97M-V on a cluster": 2.36}, {"member": "at facing atoms of two dimer rows (Si–F and Ge–H)", "note": "Its own record lists a doubt.", "r²SCAN+rVV10": 3.07, "HSE06-D3(BJ)": 2.98, "rev-vdW-DF2": 2.96, "RPBE": 2.71}, {"member": "at facing atoms of two dimer rows (Si–F and Si–H)", "r²SCAN+rVV10": 3.37, "HSE06-D3(BJ)": 3.28, "rev-vdW-DF2": 3.28, "RPBE": 3.05, "ωB97M-V on a cluster": 3.54}], "agreement": {"margin": 0.03, "all methods but RPBE and ωB97M-V on a cluster": {"on_each_member's_sign": {"agree": 3, "disagree": 0}, "on_each_pair's_order": {"agree": 3, "disagree": 0}}, "all methods": {"on_each_member's_sign": {"agree": 3, "disagree": 0}, "on_each_pair's_order": {"agree": 3, "disagree": 0}}, "HSE06-D3(BJ) against r²SCAN+rVV10": {"on_each_member's_sign": {"agree": 3, "disagree": 0}, "on_each_pair's_order": {"agree": 3, "disagree": 0}, "mean_difference": -0.0367, "mean_absolute_difference_as_percent_of_the_mean_size": 2.9, "mean_absolute_difference_in_changes_between_members_as_percent_of_their_mean_size": 12.6}, "rev-vdW-DF2 against r²SCAN+rVV10": {"on_each_member's_sign": {"agree": 3, "disagree": 0}, "on_each_pair's_order": {"agree": 3, "disagree": 0}, "mean_difference": -0.0933, "mean_absolute_difference_as_percent_of_the_mean_size": 3.3, "mean_absolute_difference_in_changes_between_members_as_percent_of_their_mean_size": 2.4}, "RPBE against r²SCAN+rVV10": {"on_each_member's_sign": {"agree": 3, "disagree": 0}, "on_each_pair's_order": {"agree": 3, "disagree": 0}, "mean_difference": -0.293, "mean_absolute_difference_as_percent_of_the_mean_size": 10.3, "mean_absolute_difference_in_changes_between_members_as_percent_of_their_mean_size": 12.6}, "ωB97M-V on a cluster against r²SCAN+rVV10": {"on_each_member's_sign": {"agree": 2, "disagree": 0}, "on_each_pair's_order": {"agree": 1, "disagree": 0}, "mean_difference": 0.215, "mean_absolute_difference_as_percent_of_the_mean_size": 7.9, "mean_absolute_difference_in_changes_between_members_as_percent_of_their_mean_size": 7.1}}}, {"quantity": "the reaction energy, in eV", "methods_and_checks": ["Plane-wave PAW DFT on slabs in VASP 6.6.1, with no zero-point terms. A learned potential proposed the structures, r²SCAN+rVV10 converged them, and any other method is a single point on those. This sort of step missed our check against measurements. Against 6 measured barriers to the desorption of H₂ from Si, Ge and diamond, and of HCl and HBr from Ge, with zero-point terms added and the lowest of our mechanisms for each, r²SCAN+rVV10 was off by 0.33 eV on average (15% of their mean size), and too high in 4. On the same structures the error was 0.34 eV (15%) in HSE06-D3(BJ), 0.43 eV (19%) in rev-vdW-DF2, 0.49 eV (21%) in RPBE. Of 8 differences over 0.3 eV between those cases, r²SCAN+rVV10 had the right sign in 8, and was off by 0.63 eV (39%) on average. Most of the references rest on desorption peaks with an assumed prefactor, and are uncertain by about 15%. The largest misses, on diamond, are each for one mechanism. These checks, and any counts of repeated searches, are from calculations in our DFT code, another code. On our DFT code's structures for 81 cases, VASP's barriers and energies differed from that code's by a mean 0.016 eV in r²SCAN+rVV10 (1.4% of their mean size), by 0.009 eV or less in HSE06-D3(BJ) and RPBE (under 1%), and by 0.031 eV in rev-vdW-DF2 (3%). In the 38 quickest of 64 cases that were repeated whole, r²SCAN+rVV10's values differed by a median 0.013 eV (1%). But three of those searches ended with another path or site, and had values up to fourfold, or 1.5 eV, apart. RPBE has no dispersion term, so can put a state that dispersion binds, as it does a large adsorbed molecule, far too high. The methods' agreement is therefore also counted without it. A value “on a cluster” is a hybrid's on the slab, corrected to the named method on a cluster that is cut from it, and so isn't independent of that hybrid's."], "members": [{"member": "at facing atoms of two dimer rows (Ge–F and Ge–H)", "note": "Its own record lists a doubt.", "r²SCAN+rVV10": 2.1, "HSE06-D3(BJ)": 2.0, "rev-vdW-DF2": 2.02, "RPBE": 1.76}, {"member": "at facing atoms of two dimer rows (Si–F and Ge–H)", "note": "Its own record lists a doubt.", "r²SCAN+rVV10": 3.07, "HSE06-D3(BJ)": 2.94, "rev-vdW-DF2": 2.96, "RPBE": 2.67}, {"member": "at facing atoms of two dimer rows (Si–F and Si–H)", "r²SCAN+rVV10": 3.37, "HSE06-D3(BJ)": 3.2, "rev-vdW-DF2": 3.28, "RPBE": 3.0}], "agreement": {"margin": 0.03, "all methods but RPBE": {"on_each_member's_sign": {"agree": 3, "disagree": 0}, "on_each_pair's_order": {"agree": 3, "disagree": 0}}, "all methods": {"on_each_member's_sign": {"agree": 3, "disagree": 0}, "on_each_pair's_order": {"agree": 3, "disagree": 0}}, "HSE06-D3(BJ) against r²SCAN+rVV10": {"on_each_member's_sign": {"agree": 3, "disagree": 0}, "on_each_pair's_order": {"agree": 3, "disagree": 0}, "mean_difference": -0.133, "mean_absolute_difference_as_percent_of_the_mean_size": 4.7, "mean_absolute_difference_in_changes_between_members_as_percent_of_their_mean_size": 5.5}, "rev-vdW-DF2 against r²SCAN+rVV10": {"on_each_member's_sign": {"agree": 3, "disagree": 0}, "on_each_pair's_order": {"agree": 3, "disagree": 0}, "mean_difference": -0.0933, "mean_absolute_difference_as_percent_of_the_mean_size": 3.3, "mean_absolute_difference_in_changes_between_members_as_percent_of_their_mean_size": 2.4}, "RPBE against r²SCAN+rVV10": {"on_each_member's_sign": {"agree": 3, "disagree": 0}, "on_each_pair's_order": {"agree": 3, "disagree": 0}, "mean_difference": -0.37, "mean_absolute_difference_as_percent_of_the_mean_size": 13.0, "mean_absolute_difference_in_changes_between_members_as_percent_of_their_mean_size": 4.7}}}]}